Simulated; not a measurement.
{"material": "amorphous Hf₉₂La₈ oxide", "family": "amorphous high-κ oxides", "design": {"base": "Hf", "second": "La", "second_percent": 8, "third": null, "third_percent": 0, "fourth": null, "fourth_percent": 0, "nitrogen": 0}, "nominal_atomic_percent": {"Hf": 31.08, "La": 2.7, "O": 66.22}, "method": "One cell of this glass, which learned potentials quenched from the melt and DFT then relaxed. One cell's values scatter about the glass's. Springs kept the hot anions from pairing. So fast a quench leaves more disorder than a real glass has, and the composition may really crystallise or unmix. VASP then calculated the cells in r²SCAN+rVV10 at one k-point, without spin. A cell counts as relaxed if no force is over 0.15 eV/Å. A learned potential proposes how the ions follow a strain or a field, and directions in which it slides are pinned. That can leave one cell's modulus a fifth too high. The moduli are Voigt's averages, an upper bound. Neighbours are counted within 1.32 times the cation's usual distance to its three nearest anions, and their means are over the cations. The mean bond length averages each kind of bond's median. The formation energy is from the elements' crystals and molecules, whose runs had their own cutoff and k-meshes, with no correction. The electrons' responses are plain r²SCAN's. The spectrum is of independent electrons on a finer mesh, with the empty bands raised by HSE06's shift. Tauc's line is fitted where α is 30,000 to 200,000 per cm, and no gap is given where it ends well below the cells' lowest transitions. The index is at 633 nm, from ε∞ in a finite field, with that spectrum's dispersion.", "check_against_measurements": {"summary": "Against measurements on dense films and bulk glasses of oxides and oxynitrides, this method's mean error, and its root-mean-square error in a change, were: density 1% low and 5% (45 cases); Young's modulus 18% low and 21% (29 cases); index 1% high and 3% (34 cases); dielectric constant κ 3% low and 37% (76 cases); Tauc gap 13% low and 23% (31 cases, and 1 with no value). Over amorphous materials of all sorts, they were 1% high and 2% for 50 bond lengths, and 1% high and 13% for 53 coordination numbers. No formation energy or thermal conductivity was compared.", "properties": {"density": {"bar": "met", "least_change_taken_as_resolved": "12%"}, "Young's modulus": {"bar": "missed, with an error in a change of 21% (23% among films), against a bar of 11% and 64% for predicting no change", "least_change_taken_as_resolved": "26%"}, "refractive index": {"bar": "missed, with an error in a change of 4.1% among films, against a bar of 3.5% and 19% for predicting no change", "least_change_taken_as_resolved": "7%"}, "dielectric constant κ": {"bar": "missed, with an error in a change of 37% (45% among films), against a bar of 15% and 90% for predicting no change", "least_change_taken_as_resolved": "57%"}, "Tauc gap": {"bar": "missed, with an error in a change of 23%, against a bar of 9% and 39% for predicting no change", "least_change_taken_as_resolved": "26%"}, "mean bond length": {"bar": "missed, with an error in a change of 2.7% among films, against a bar of 2% and 22% for predicting no change", "least_change_taken_as_resolved": "4%"}, "mean coordination number": {"bar": "missed, with an error in a change of 13% (15% among films), against a bar of 10% and 69% for predicting no change", "least_change_taken_as_resolved": "17%"}}}, "atoms_in_the_cell": {"Hf": 32, "La": 2, "O": 67}, "density_g_per_cm3": 9.46, "youngs_modulus_gpa": 134.83, "mean_coordination": 6.676, "mean_bond_length_angstrom": 2.141, "formation_energy_ev_per_atom": -3.722, "static_dielectric_constant": 18.914, "refractive_index": 2.108, "tauc_gap_ev": 5.224, "bulk_modulus_gpa": 115.267, "shear_modulus_gpa": 51.657, "electronic_dielectric_constant": 4.313, "hse06_gap_between_levels_at_gamma_ev": 5.113, "failures": [], "structure_from_the_learned_potential": {"cubic_cell_side_angstrom": 10.876, "positions_angstrom": {"Hf": [[3.471, 6.487, 10.213], [10.798, 6.762, 2.952], [2.52, 8.673, 2.47], [8.612, 2.349, 4.555], [2.866, 5.717, 4.996], [8.47, 3.209, 8.127], [0.508, 1.312, 5.997], [4.156, 3.53, 1.406], [6.154, 4.62, 10.334], [8.133, 9.328, 10.485], [2.053, 0.966, 0.95], [9.956, 9.131, 6.076], [1.12, 6.421, 7.893], [10.712, 10.604, 3.028], [5.959, 1.3, 5.931], [7.867, 4.374, 2.329], [1.586, 3.241, 3.368], [5.708, 8.165, 8.603], [2.809, 9.905, 9.429], [7.514, 10.101, 3.534], [8.208, 6.502, 7.769], [9.344, 5.871, 0.146], [4.179, 0.169, 3.645], [6.145, 1.085, 9.071], [6.046, 5.003, 5.465], [10.271, 4.974, 5.519], [5.423, 10.621, 0.904], [8.96, 1.651, 0.715], [0.662, 8.046, 10.82], [2.32, 9.098, 6.275], [5.294, 8.316, 5.44], [0.002, 0.639, 8.986]], "La": [[5.856, 7.094, 2.19], [3.036, 3.145, 7.969]], "O": [[4.458, 5.525, 0.89], [6.686, 3.006, 5.156], [6.443, 5.217, 3.521], [0.586, 4.86, 3.749], [0.588, 9.671, 9.577], [2.175, 7.827, 9.203], [4.318, 1.649, 4.819], [9.154, 3.83, 0.749], [2.281, 9.8, 0.564], [8.501, 8.318, 6.997], [0.063, 1.1, 1.361], [5.657, 10.315, 5.075], [4.286, 3.447, 10.267], [1.875, 2.457, 5.136], [9.636, 2.306, 9.472], [9.0, 6.142, 2.294], [9.43, 9.464, 4.156], [7.45, 1.528, 7.495], [2.399, 5.247, 9.0], [0.291, 6.135, 1.05], [9.477, 8.059, 0.307], [2.052, 10.846, 2.887], [10.111, 6.867, 4.894], [10.71, 6.665, 9.512], [6.241, 6.986, 6.761], [3.277, 4.251, 3.341], [6.042, 0.373, 2.743], [2.242, 10.548, 7.588], [6.16, 3.531, 1.309], [7.638, 4.785, 6.78], [8.244, 2.34, 2.579], [10.149, 0.014, 7.17], [4.018, 1.269, 1.695], [9.317, 0.021, 10.246], [2.508, 7.349, 0.936], [7.559, 7.616, 9.374], [0.863, 10.235, 5.165], [8.893, 4.31, 4.17], [4.43, 9.26, 2.175], [8.25, 5.037, 9.308], [2.805, 7.106, 6.487], [1.357, 5.003, 6.299], [9.742, 2.893, 6.271], [5.256, 6.119, 9.223], [0.415, 8.712, 2.193], [4.455, 9.023, 7.233], [6.688, 9.949, 9.01], [4.428, 8.448, 10.091], [4.238, 4.528, 6.108], [4.655, 6.656, 4.505], [4.827, 1.555, 7.601], [0.598, 8.203, 6.936], [4.46, 0.244, 10.035], [2.087, 2.957, 1.43], [1.964, 7.109, 3.678], [3.434, 9.237, 4.551], [6.781, 8.29, 4.014], [6.815, 3.006, 9.344], [10.039, 5.695, 7.368], [8.873, 10.757, 2.088], [10.506, 1.542, 4.07], [7.232, 5.801, 0.713], [7.837, 0.562, 5.011], [1.886, 1.027, 9.866], [6.986, 0.872, 0.152], [0.965, 2.104, 7.748], [6.843, 9.127, 1.129]]}}, "structure_relaxed_by_dft": {"cubic_cell_side_angstrom": 10.742, "positions_angstrom": {"Hf": [[3.499, 6.447, 10.128], [10.384, 6.884, 3.235], [2.458, 8.521, 2.569], [8.361, 2.198, 4.473], [2.757, 5.573, 4.886], [8.596, 3.318, 8.078], [0.568, 1.325, 5.568], [4.093, 3.492, 1.839], [6.155, 4.46, 10.189], [8.116, 9.396, 10.444], [2.06, 1.081, 0.918], [9.716, 9.189, 5.925], [1.138, 6.238, 7.846], [10.628, 10.423, 2.818], [5.754, 1.371, 5.918], [7.739, 4.299, 2.325], [0.373, 3.785, 2.306], [5.805, 8.069, 8.601], [2.901, 9.815, 9.198], [7.515, 9.933, 3.238], [8.295, 6.473, 7.53], [9.21, 5.962, 0.205], [4.059, 0.188, 3.669], [6.035, 1.324, 9.128], [5.939, 5.037, 5.504], [10.414, 4.558, 5.418], [5.256, 10.256, 0.857], [8.756, 1.717, 0.515], [0.75, 8.103, 10.685], [2.128, 8.82, 6.123], [5.227, 8.31, 5.502], [0.164, 0.721, 8.66]], "La": [[5.772, 6.963, 2.276], [3.098, 3.124, 7.877]], "O": [[4.376, 5.15, 0.677], [6.554, 3.027, 4.975], [6.622, 5.286, 3.644], [0.857, 5.164, 3.782], [0.577, 9.63, 9.465], [2.215, 7.764, 9.1], [4.044, 1.75, 4.787], [9.363, 3.816, 0.96], [2.309, 9.743, 0.498], [8.256, 8.373, 6.837], [0.085, 1.418, 1.484], [5.303, 10.304, 5.27], [4.868, 3.016, 9.589], [0.879, 2.756, 4.22], [9.98, 2.478, 9.234], [8.72, 6.266, 2.318], [9.399, 8.944, 3.874], [7.204, 1.884, 7.474], [2.431, 5.155, 9.0], [0.204, 5.725, 1.457], [9.464, 8.025, 0.344], [2.011, 10.678, 2.793], [9.653, 6.409, 5.063], [10.709, 6.506, 9.564], [6.226, 6.907, 6.729], [3.67, 4.496, 3.397], [5.881, 0.227, 2.75], [2.058, 10.301, 7.438], [6.073, 3.462, 1.406], [7.536, 4.727, 6.741], [8.052, 2.164, 2.464], [10.008, 0.175, 6.902], [3.94, 1.31, 1.713], [9.225, 0.227, 9.889], [2.49, 7.179, 1.02], [7.728, 7.571, 9.255], [0.855, 10.036, 4.974], [9.31, 3.947, 3.704], [4.351, 9.025, 2.221], [8.144, 5.052, 9.211], [2.684, 6.923, 6.524], [1.49, 4.756, 6.333], [9.549, 2.781, 6.118], [5.297, 6.065, 9.165], [0.455, 8.563, 2.061], [4.35, 8.836, 7.377], [6.625, 9.887, 9.018], [4.546, 8.382, 10.175], [4.18, 4.457, 6.146], [4.576, 6.646, 4.559], [4.673, 1.332, 7.556], [0.336, 8.014, 6.827], [4.392, 0.272, 9.952], [2.082, 3.176, 1.334], [1.713, 7.362, 4.05], [3.394, 9.117, 4.541], [6.634, 8.329, 4.018], [7.458, 2.769, 9.849], [10.001, 5.233, 7.396], [8.887, 10.449, 1.707], [9.844, 0.865, 4.162], [7.156, 5.636, 0.756], [7.536, 0.414, 4.911], [1.949, 1.132, 9.676], [6.89, 0.631, 0.265], [1.157, 2.047, 7.285], [6.822, 8.908, 1.252]]}}, "run_times": ["melt and quench on the learned potential PET-MAD-S 1.6 (with VASP's single points, to correct its pressure), 4 runs (98 to 101 atoms): 7,021 to 7,591 s each on 4 vCPUs (AMD EPYC).", "r²SCAN+rVV10 relaxation in VASP, 6 runs (98 to 101 atoms): 359 to 3,070 s each on 16 vCPUs (AMD EPYC, Intel Xeon).", "r²SCAN response to a field in VASP, 4 runs (98 to 101 atoms): 1,919 to 3,074 s each on 16 vCPUs (AMD EPYC).", "r²SCAN+rVV10 force constants in VASP, 4 runs (98 to 101 atoms): 711 to 1,307 s each on 16 vCPUs (AMD EPYC, Intel Xeon).", "r²SCAN+rVV10 elastic constants in VASP, 6 runs (98 to 101 atoms): 1,041 to 3,872 s each on 16 vCPUs (AMD EPYC).", "HSE06 levels in VASP, 4 runs (98 to 101 atoms): 255 to 615 s each on 16 vCPUs (AMD EPYC, Intel Xeon).", "r²SCAN optical spectrum in VASP, 4 runs (98 to 101 atoms): 659 to 1,080 s each on 16 vCPUs (AMD EPYC).", "melt and quench on the learned potential PET-MAD-S 1.6, 2 runs (100 atoms): 3,652 to 4,502 s each on 4 vCPUs (Intel Xeon)."]}